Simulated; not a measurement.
{"fragment": "RuCp", "formula": "RuC5H5", "abbreviations": {"Cp": "cyclopentadienyl, C5H5"}, "face": "RuAl(100)", "about": "Part of a network of reactions for the thermal atomic layer deposition of RuAl on itself. The slab was cut from the crystal at rev-vdW-DF2's lattice (a = 2.993 Å), and is 8.8 Å thick, with its lowest 57% of atoms held and Al outermost. In rev-vdW-DF2 it had the lowest surface energy of 8 endings of 5 low-index faces that aren't polar, each in its smallest cell, at chemical potentials midway between those of the film's equilibria with its two neighbouring solids. In rev-vdW-DF2's tests of this slab with Cl, CO and an adatom, a finer k-mesh than the energies' moved an energy of adsorption by up to 0.02 eV (0.9%), a wider cell (where the site was the same) by 0.02 eV (0.9%), and more held layers by 0.02 eV (1.2%), where the percentages are of those energies' mean size.", "method": "Plane-wave PAW DFT. rev-vdW-DF2 made the structures and vibrations, from starts that learned potentials proposed, and r²SCAN+rVV10, optB88-vdW and RPBE are single points on those structures. optB88-vdW is close kin to rev-vdW-DF2, so their agreement shows little, and RPBE has no dispersion, so it binds large fragments too weakly. A star marks what is adsorbed. Each fragment is alone in its cell on a clean face, where a film that grows is crowded and rough. Energies are electronic, with no zero-point energy unless they say so. The slab is Al48Ru36, with its lowest 48 atoms held, in a cell of 1.07 nm² by 27.5 Å, with a dipole correction. Its k-mesh is 2×2 shifted for structures and 3×3 for energies, which are extrapolated from a Gaussian smearing of 0.2 eV. Each energy had a search for lower electronic states. rev-vdW-DF2's also tested for a magnet, and the other methods have spin only where it found one. Free molecules and solids were relaxed in rev-vdW-DF2 too, in cells and meshes of their own, and each method has one cutoff for them and the slab. Atoms count as bonded within 1.22 times the sum of their covalent radii plus 0.1 Å, and hollows of different stacking aren't told apart. Wavenumbers are with the slab held still, so by the reduced mass the stretch of a bond to one of its atoms is too low, by up to about half where that atom is much the lighter.", "search": "The learned potential PET-MAD relaxed 112 starts, which were made by docking it at random sites. It then tried 96 changes to the lowest. Another learned potential relaxed 144 more starts. DFT relaxed 2 of the proposed structures.", "known_errors": ["Against 9 binding energies of H, O and small molecules on Ru, Rh and Ir, derived from measurements, the mean absolute error was 0.33 eV (29% of the mean size) in rev-vdW-DF2, 0.49 (43%) in r²SCAN+rVV10, 0.33 (29%) in optB88-vdW and 0.29 (25%) in RPBE. In rev-vdW-DF2, all of them were too strong. RPBE's error is mostly that of NH₃ and two alkanes, which it binds too weakly or not at all. In rev-vdW-DF2, 7 differences between them of over 0.2 eV (0.61 on average) were 25% off, and 100% had the right sign. So rev-vdW-DF2 missed our pass mark (0.2 eV and 25%, with differences under 50% off and 85% right in sign). Trends between faces are barely tested. No measured case had a halogen, a precursor or a large ligand, or was on Mo or a compound.", "In all 26 whole reactions that were checked against tabulated enthalpies (of metal halides, carbonyls and RuO₄), all four methods put the way from the gaseous precursor to the film too far uphill, by a mean 1.6 to 1.9 eV a molecule (47% to 57% of the mean size). Their spread doesn't show this error, and how it's shared among the steps is unknown.", "A random 75 early fragments were searched again, about three times as hard and from another seed. In rev-vdW-DF2 that found a state over 0.1 eV lower (3% of a mean formation energy) in 6 of them, by at most 0.8 eV. The larger ones among them had had about 50 to 65 starts on PET-MAD, where later ones have 112."], "first_starts_that_became_something_else_on_PET-MAD": {"Ru(cyclo[CCHCHCHCH])* + H*": 1}, "formation_energy_eV": {"reaction": "Ru(solid) + 5 CH4(g) → Ru(Cp)* + 7.5 H2(g)", "rev-vdW-DF2": 4.78, "r²SCAN+rVV10": 5.6, "optB88-vdW": 4.68, "RPBE": 5.67, "range": "0.99 eV, 19% of their mean size (0.92 eV without RPBE)", "signs": "agree"}, "in_rev-vdW-DF2": {"bonded": "Ru to 4 Al and 1 Ru", "bonds_to_the_slab_Å": {"Ru1–Al(s)": [2.5, 2.51, 2.51, 2.51], "Ru1–Ru(s)": [2.94]}, "own_bonds_Å": {"Ru1–C2": 2.24, "Ru1–C4": 2.26, "C2–C4": 1.43, "Ru1–C6": 2.27, "C4–C6": 1.43, "Ru1–C8": 2.25, "C6–C8": 1.43, "Ru1–C10": 2.23, "C2–C10": 1.44, "C8–C10": 1.44}, "bader_charge_e": -1.83, "bader_charges_e": {"Ru1": -1.53, "C2": -0.1, "C4": -0.1, "C6": -0.1, "C8": -0.1, "C10": -0.1}, "work_function_eV": {"clean": 3.36, "with_it": 3.57}, "d_band_centre_of_the_bonded_atoms_when_clean_eV": -1.24, "largest_move_of_a_slab_atom_Å": 0.15, "wavenumbers_cm-1": "39 47 48 143 146 147 329 332 335 557 557 767 776 779 793 795 851 860 981 982 1033 1036 1092 1238 1327 1330 1395 1396 3126 3128 3141 3141 3152", "poses_and_their_eV_above_it_on_the_structures_mesh": [["Ru to 4 Al and 1 Ru", 0.0], ["C to 1 Al", 4.85]], "structure_Å": "Ru1 0.00 0.00 1.57; C2 1.07 -0.50 3.47; H3 2.08 -0.91 3.52; C4 -0.14 -1.26 3.44; H5 -0.22 -2.34 3.47; C6 -1.24 -0.34 3.44; H7 -2.30 -0.61 3.47; C8 -0.71 0.99 3.47; H9 -1.29 1.91 3.51; C10 0.72 0.89 3.48; H11 1.42 1.73 3.55; Ru(s) -0.01 0.00 -1.37; Al(s) -0.41 2.02 0.13; Al(s) 2.01 0.40 0.14; Al(s) -2.02 -0.40 0.13; Al(s) 0.40 -2.02 0.13"}, "run_times": ["a search for a fragment's poses with the learned potential PET-MAD (95 atoms): 615 s on 16 vCPUs (AMD EPYC).", "relaxations with a learned potential, and not DFT (95 atoms): 20 s on one shared H100.", "rev-vdW-DF2 relaxation of a slab, 3 runs (84 to 95 atoms): 28 to 334 s each on 16 vCPUs (AMD EPYC).", "rev-vdW-DF2 single point on a slab, with a search for lower electronic states, 3 runs (84 to 95 atoms): 16 to 368 s each on 16 vCPUs (AMD EPYC).", "r²SCAN+rVV10 single point on a slab, with a search for lower electronic states, 2 runs (84 to 95 atoms): 105 to 159 s each on 16 vCPUs (AMD EPYC).", "optB88-vdW single point on a slab, with a search for lower electronic states, 2 runs (84 to 95 atoms): 30 to 67 s each on 16 vCPUs (AMD EPYC).", "RPBE single point on a slab, with a search for lower electronic states, 2 runs (84 to 95 atoms): 25 to 47 s each on 16 vCPUs (AMD EPYC).", "rev-vdW-DF2 force constants of an adsorbate by finite differences in the DFT code, 2 runs (95 atoms): 451 to 619 s each on 16 vCPUs (AMD EPYC)."]}